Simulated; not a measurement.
{"formula": "Cu6AlO8Cl", "space_group": "R-3m", "property": "orbital make-up of the electronic states", "method": {"name": "r²SCAN, with Löwdin's projections of the states", "program": "our DFT code", "known_error": "In our tests on 61 crystals, our DFT code and VASP agreed within 0.05 eV on a centre and 1 point on a share nine times in ten, but another choice of orbitals often changes a share by 10 to 60% of itself, and typically moves a centre by 0.1 eV, or by 0.3 for an early metal's d and 0.7 for a metal's p."}, "notes": ["Our DFT code projects the states on free atoms' orbitals, made orthogonal by Löwdin's method, and our own script averages over energy, so counts and shares are approximate.", "A shell's centre is the mean energy of the middle 80% of its filled states, over all its element's atoms, and its marks are the means around their 10% and 90% points. Its count includes its share of the bonds, so a formally empty shell has one too.", "What a shell has below the lowest energy that is counted, as in the 2s bands of N, O and F, is left out, so its count can be short.", "Energies are from the Fermi level, and states are counted down to −12 eV. A shell may have gaps between its marks, so its centre is a mean and needn't be a level. Weight in a distant band can pull a mark far out, and the centre too.", "Densities of states are of both spins, and are converged to about 5%, except beside narrow peaks and in dips. Those at the Fermi level are averaged over about 0.1 eV, so beside a steep edge they take in its tail.", "The rest of the states lies in shells that aren't named, such as most elements' outer s, or in no orbital, as between the atoms. Most metals' empty p shells aren't projected on, so their neighbours' counts and shares take in part of that weight.", "The remaining notes are on the crystal's structure and ground state.", "Without a U, r²SCAN can turn an insulating oxide or halide with moments into a metal.", "r²SCAN can give a metal moments that are too large, or that the real one lacks, and can choose the wrong order."], "caution": "The crystal's structure or ground state is in some doubt; see the notes after the results.", "structure": {"cell": {"a": 6.163, "c": 16.261}, "sites": [["Cu", "9d", 0.5, 0, 0.5], ["Cu", "9e", 0.5, 0, 0], ["Al", "3a", 0, 0, 0], ["Cl", "3b", 0, 0, 0.5], ["O", "6c", 0, 0, 0.153], ["O", "18h", 0.1618, 0.8382, 0.7177]], "relaxed_in": "r²SCAN", "starting_structure": "a calculated one, made by putting other elements into a structure from the Materials Project or the Crystallography Open Database and relaxing it with the learned potential PET-OMat"}, "values": {"filled_shells": {"Cu 3d": {"electrons_per_atom": 9.2, "centre_eV": -3.28, "lower_mark_eV": -6.1, "upper_mark_eV": -1.8}, "Al 3p": {"electrons_per_atom": 0.6, "centre_eV": -5.19, "lower_mark_eV": -7.2, "upper_mark_eV": -2.0}, "Cl 3p": {"electrons_per_atom": 5.7, "centre_eV": -2.82, "lower_mark_eV": -4.3, "upper_mark_eV": -1.5}, "O 2p": {"electrons_per_atom": 5.1, "centre_eV": -4.66, "lower_mark_eV": -7.2, "upper_mark_eV": -1.6}}, "states_at_the_fermi_level_per_eV_per_atom": 0.098, "mean_states_per_eV_per_atom_in_ranges_from_the_fermi_level": {"−1.5 to 0 eV": 0.29, "−0.3 to 0 eV": 0.13, "0 to 0.3 eV": 0.23, "0 to 1.5 eV": 0.28}, "shares_at_the_fermi_level_percent": {"O 2p": 49, "Cu 3d": 45, "the rest": 6}, "states_at_the_fermi_level_per_eV_per_atom_of_its_element": {"Cu 3d": 0.12, "Al 3p": 0.004, "Cl 3p": 0.006, "O 2p": 0.096}}, "ground_state": {"method": "r²SCAN", "program": "our DFT code", "energy_above_hull_meV_per_atom": 27, "magnetic_order": "ferromagnetic", "kind_of_order_is_decided_in_this_method": false}, "notes_on_the_results": {"notes": ["Within 1.5 eV of the Fermi level the density of states, per eV and atom and averaged over about 0.1 eV, is highest (0.94) at the lower end of that range. Within 1.5 eV of the Fermi level it is lowest (0.086) at −0.05 eV.", "The remaining notes are on the crystal's structure and ground state.", "The crystal's relaxation began in space group Fm-3m with 16 atoms in the primitive cell, and didn't keep that symmetry.", "The magnetic order is undecided, since the lowest states are too close to rank with confidence."]}, "run_times": {"this_property": ["Our DFT code, r²SCAN single point with density of states (32 atoms, 7×7×7 k-mesh, 13×13×13 k-mesh for the density of states, spin-polarised): 14 min on 16 vCPUs (AMD EPYC)."]}}